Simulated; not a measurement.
{"material": "rutile TiO₂ with 1 Y for Ti and 1 interstitial Li in 8 formula units, in the lowest arrangement found, stress-free", "wanted": "its permittivity, soft modes and gap, as a capacitor's dielectric", "series": ["rutile TiO₂ with 1 M for Ti and 1 interstitial Li in 8 formula units, in the lowest arrangement found, stress-free: M changes", "rutile TiO₂ with 1 Y for Ti in 8 formula units, made neutral, in the lowest arrangement found, stress-free: what makes it neutral changes", "rutile TiO₂ with n times 1 Y for Ti and 1 interstitial Li, in the lowest arrangement found, stress-free: the share changes"], "method": "Plane-wave PAW DFT in VASP 6.6.1 (a patched build, r10), at 0 K and without spin, in a neutral periodic cell, Ti₇YLiO₁₆. It has a cutoff of 600 eV, mostly the GW potentials, a correction for Pulay stress, and 16 k-points, moved a quarter of a step off Γ. The learned potential PET-MAD relaxed all 3 distinct arrangements of the added and missing atoms. It then searched for distortions from 40 shaken starts, and PBEsol relaxed its lowest minimum. As the cell repeats, its added Y and Li atoms form endless rows of sites under 4.7 Å apart. Each functional relaxed the atoms and the lattice itself, and went on downhill wherever a vibration at Γ was unstable, alone or with a strain, whose stiffness was taken from the learned potential. So only distortions with this cell's period were tried. Force constants are by central differences: along all 72 directions in PBEsol, and along the soft and polar ones (13 in r²SCAN+rVV10 and 14 in the LDA) in the others, with PBEsol's between the rest. Optical permittivities and Born charges are by perturbation theory, which VASP doesn't have for meta-GGAs. So each permittivity that is labelled r²SCAN+rVV10 has that functional's structure and forces, but PBEsol's optical part and Born charges on that structure. For fields of 1 MV/cm, the atoms are relaxed at fixed strain under the field's forces on their zero-field Born charges, with the symmetry that the field leaves. Gaps are on a finer mesh through Γ. A hybrid's is for the r²SCAN+rVV10 structure, as PBEsol's gap there plus the hybrid's change from it on a coarse mesh. The dielectric-dependent hybrid is PBE0 with its share of exact exchange set to 1 over PBEsol's mean optical permittivity there.", "definitions": "Permittivities are relative and at fixed strain, for one domain with classical ions at 0 K, and have no part from moving walls, hopping defects or carriers. a, b and c are the conventional axes of the ideal rutile structure, as this cell deforms them. Where it shears them, values along a, b and c are along the three perpendicular directions that lie nearest to them. A mean is a third of the trace. A numerical range is for every force constant being 0.1 eV/Å² stiffer or softer, and a permittivity is given as over a value where a direction that carries a dipole is too flat to resolve. The permittivity between two fields is the change in electric displacement over the change in field, each applied to the relaxed cell. An axis's soft mode is the lowest transverse vibration that gives at least a tenth of the ions' permittivity along it, or else the one that gives most. Where several give about a tenth, a slight change in the forces can change which that is. A negative frequency is an imaginary one. A polar distortion is one that allows a polarisation which the ions on their ideal sites wouldn't, and may be only a dopant's off-centring. Shifts are from the nearest ideal sites, less the anions' mean shift. Their polarisation has no part from the electrons, and includes that of the atoms that move around a dopant or vacancy, which isn't ferroelectricity. Space groups hold within 0.012 Å, and coordinations are Hoppe's effective ones. A cell's framework is the bonds of the cations on Ti's sites, up to 1.3 times each one's mean length. The cell counts as its phase while it keeps most of the ideal framework's bonds, gains few others, and keeps roughly its shape, so it may be tilted, distorted, or rebuilt around a dopant.", "known_errors": ["Against measurements, where the first method is judged by marks that were set beforehand. In these checks alone, a cell with any polar distortion counts as having a 1/ε of 0, since none of the measured crystals is ferroelectric.", "1/ε of rutile, anatase, SnO₂ and GeO₂ at room temperature, in r²SCAN+rVV10, PBEsol and the LDA: 7 values are off by a mean 27%, 31% and 21%, or with signs −23%, −31% and −19% (mark 20%). That misses.", "1/ε of rutile, titanates and BaZrO₃ under 50 K, in r²SCAN+rVV10, PBEsol and the LDA: 6 values are off by a mean 32%, 49% and 31%, or with signs −27%, −49% and −2.7% (mark 20%). That misses.", "1/ε between undoped oxides or their axes, in r²SCAN+rVV10, PBEsol and the LDA: 20 changes are off by 23%, 24% and 26% of their mean size (mark 50%); the sign is right in 20, 20 and 20 of 20 (mark 80%). That passes. Scored again afterwards, with each polar cell's own permittivity: 20 changes are off by 24%, 26% and 26% of their mean size; the sign is right in 20, 19 and 20 of 20.", "1/ε with doping or alloying, in rutile, perovskites and MgO, where Al in rutile has only a sign, in r²SCAN+rVV10, PBEsol and the LDA: 7 changes are off by 132%, 122% and 136% of their mean size (mark 50%); the sign is right in 8, 5 and 7 of 10 (mark 80%). That misses. Scored again afterwards, with each polar cell's own permittivity: 7 changes are off by 62%, 72% and 63% of their mean size; the sign is right in 8, 6 and 7 of 10.", "SrTiO₃'s permittivity between ±1 MV/cm at room temperature, from a fit that is probably extrapolated, and which of two directions in rutile a field lowers more, in r²SCAN+rVV10, PBEsol and the LDA: 1 value is off by 39%, 54% and 17%, or with signs 39%, 54% and 17% (mark 30%); the sign is right in 1, 1 and 1 of 1 (mark 100%). That misses.", "Undoped oxides' soft modes at room temperature, in r²SCAN+rVV10, PBEsol and the LDA: 11 values are off by a mean 17%, 27% and 15%, or with signs −14%, −27% and −9% (mark 15%). That misses.", "Undoped oxides' lattice constants at room temperature, in r²SCAN+rVV10, PBEsol and the LDA: 12 values are off by a mean 0.2%, 0.3% and 1.2%, or with signs −0.2%, −0.3% and −1.2% (mark 0.5%). That passes.", "Undoped oxides' optical permittivity, which for the first method is PBEsol's on its structure, in r²SCAN+rVV10, PBEsol and the LDA: 7 values are off by a mean 15%, 16% and 15%, or with signs 15%, 16% and 15% (mark 10%). That misses.", "Undoped oxides' gaps, mostly optical ones, in HSE06, the dielectric-dependent hybrid, r²SCAN+rVV10, PBEsol and the LDA: 18 values are off by a mean 8%, 6%, 29%, 42% and 40%, or with signs −2.6%, 3.0%, −29%, −42% and −40% (mark 10%); 11 changes are off by 38%, 20%, 38%, 48% and 43% of their mean size (mark 50%); the sign is right in 10, 11, 10, 9 and 10 of 11 (mark 80%). That passes.", "Undoped rutile TiO₂ is much too soft here. Its permittivity in r²SCAN+rVV10 is about 270 along a and 440 along c, against a measured 90 and 167 at room temperature, and 115 and 251 at 4 K (Samara and Peercy). So it probably turns polar too readily with strain or dopants. In PBEsol even the stress-free crystal distorts, by its vibration at (½, ½, ¼), which the real one doesn't.", "A ferroelectric cell's permittivity is that of one frozen domain. So a dopant or strain that makes it more polar can lower it here, and yet raise it at room temperature, by bringing the Curie point nearer. No such permittivity has a check against measurements.", "A finer k-mesh moved a soft mode's force constant by up to 0.1 eV/Å² in rutile, anatase and SrTiO₃, which is about 3% of a permittivity of 100, and 30% of one of 1,000. Equivalent axes can differ by as much. Four cases were repeated whole on finer meshes, which moved their gaps by under 1%.", "In the first 63 repeats in Quantum ESPRESSO, with other potentials, PBEsol's 1/ε differed by a median 3%. Soft crystals differed more: KTaO₃'s permittivity was about 330 here and 2,500 there, and BaO's 109 and 75.", "A doped cell is one arrangement, and not an average over them. So the arrangement, and the cell's shape, can decide the sign of a change, and of a trend with the share.", "The learned potential slightly favours polar forms. Of the first 135 cells that were searched again from another seed, two ended lower, by 1 and 4 meV per formula unit. "], "doubts": ["Some of these results are doubtful; see the notes after them."], "static_permittivity_along_a_b_c": {"r²SCAN+rVV10": [39.6, 49.1, 76.9], "PBEsol": [37.7, 48.7, 73.2], "LDA": [41.7, 52.7, 77.7]}, "mean_static_permittivity": {"r²SCAN+rVV10": 55.2, "PBEsol": 53.2, "LDA": 57.4}, "principal_static_permittivities": {"r²SCAN+rVV10": [20.5, 68.1, 77.0], "PBEsol": [19.4, 66.8, 73.4], "LDA": [24.4, 70.0, 77.8]}, "optical_permittivity_along_a_b_c": {"PBEsol on the r²SCAN+rVV10 structure": [5.67, 5.89, 6.94], "PBEsol": [5.51, 5.71, 6.81], "LDA": [5.87, 6.1, 7.12]}, "along c (the most polarisable axis in PBEsol)": {"static_permittivity's_numerical_range": {"r²SCAN+rVV10": [74.1, 80.4], "PBEsol": [70.4, 76.8], "LDA": [75.0, 81.2]}, "permittivity_between_fields_of_±1_MV_per_cm": {"r²SCAN+rVV10": 77.9, "PBEsol": 73.6, "LDA": 77.6}, "polarisation_gained_in_each_field_uC_per_cm2": {"r²SCAN+rVV10": [7.35, 6.27], "PBEsol": [6.87, 5.98], "LDA": [7.14, 6.44]}, "energy_stored_in_each_field_J_per_cm3": {"r²SCAN+rVV10": [3.78, 3.05], "PBEsol": [3.51, 2.9], "LDA": [3.64, 3.15]}}, "soft_mode_along_a_b_c_per_cm": {"r²SCAN+rVV10": [200, 200, 114], "PBEsol": [193, 59, 108], "LDA": [198, 198, 130]}, "its_share_of_the_ions'_permittivity": {"r²SCAN+rVV10": [0.34, 0.37, 0.19], "PBEsol": [0.2, 0.16, 0.16], "LDA": [0.11, 0.19, 0.34]}, "the_cell's_lowest_and_highest_optical_vibration_per_cm": {"PBEsol": [60, 812]}, "gap_eV": {"r²SCAN+rVV10": 2.78, "PBEsol": 2.48, "LDA": 2.31, "HSE06": 3.99, "dielectric-dependent hybrid": 3.9}, "dielectric-dependent_hybrid's_share_of_exact_exchange": 0.162, "space_group": {"r²SCAN+rVV10": "P1, with a polar distortion", "PBEsol": "P1, with a polar distortion", "LDA": "P1, with a polar distortion"}, "a_b_c_A": {"r²SCAN+rVV10": [4.702, 4.844, 2.998], "PBEsol": [4.743, 4.88, 2.984], "LDA": [4.637, 4.782, 2.967]}, "angles_deg": {"r²SCAN+rVV10": [89.9, 90.0, 86.0], "PBEsol": [89.8, 89.8, 85.0], "LDA": [90.0, 90.1, 86.8]}, "volume_per_formula_unit_A3": {"r²SCAN+rVV10": 34.05, "PBEsol": 34.4, "LDA": 32.85}, "mean_polar_shift_of_Ti_along_a_b_c_A": {"r²SCAN+rVV10": [0.041, 0.057, -0.02], "PBEsol": [0.045, 0.065, -0.02], "LDA": [0.034, 0.048, -0.015]}, "polarisation_of_the_ions'_shifts_by_formal_charges_uC_per_cm2": {"r²SCAN+rVV10": 12.6, "PBEsol": 14.4, "LDA": 10.6}, "what_explains_them_in_r²SCAN+rVV10": {"by_element": {"Ti": {"mean_bond_A": 1.927, "shortest_bond_A": 1.782, "coordination": 5.2, "largest_shift_A": 0.4, "mean_PBEsol_born_charge_along_a_b_c_e": [5.04, 5.4, 6.69]}, "Y": {"mean_bond_A": 2.225, "shortest_bond_A": 2.193, "coordination": 6.0, "largest_shift_A": 0.03, "mean_PBEsol_born_charge_along_a_b_c_e": [4.14, 4.23, 5.03]}, "O": {"largest_shift_A": 0.33, "mean_PBEsol_born_charge_along_a_b_c_e": [-2.53, -2.7, -3.3]}, "Li": {"mean_bond_A": 1.94, "shortest_bond_A": 1.84, "coordination": 4.7, "largest_shift_A": 0.09, "mean_PBEsol_born_charge_along_a_b_c_e": [1.0, 1.23, 0.85]}}, "framework's_bonds": {"ideal": 48, "lost": 3, "new": 0}, "valence_edge": {"over_the_mean_potential_at_the_oxygen_cores_eV": 122.37, "elements'_shares": {"O": 0.97}}, "conduction_edge": {"over_the_mean_potential_at_the_oxygen_cores_eV": 125.16, "elements'_shares": {"Ti": 0.95, "O": 0.05}}}, "changes": {"from": "rutile TiO₂, stress-free", "1000 over the mean static permittivity": {"r²SCAN+rVV10": 15.0, "PBEsol": 16.7, "LDA": 13.3, "methods_agree_on_the_sign": "yes"}, "the permittivity between fields of ±1 MV/cm along the most polarisable axis": {"r²SCAN+rVV10": -226.1, "PBEsol": -341.4, "LDA": -194.4, "methods_agree_on_the_sign": "yes"}, "the gap, in eV": {"r²SCAN+rVV10": 0.57, "PBEsol": 0.61, "LDA": 0.47, "HSE06": 0.59, "dielectric-dependent hybrid": 0.9, "methods_agree_on_the_sign": "yes"}}, "r²SCAN+rVV10_structure": {"cell_A": [[4.865, 5.009, 0.003], [4.533, -4.673, -0.004], [-4.699, -0.173, -5.995]], "fractional_positions": {"Ti": "0.4007 0.8866 0.7611; 0.1228 0.6177 0.2473; 0.8528 0.3645 0.7455; 0.6433 0.1386 0.2644; 0.0466 0.9973 0.9867; 0.7917 0.7444 0.4964; 0.4486 0.5012 0.0115", "Y": "0.2491 0.2465 0.4998", "O": "0.3675 0.1903 0.7917; 0.4160 0.6025 0.7975; 0.0514 0.7282 0.4922; 0.4169 0.7718 0.5008; 0.1248 0.3125 0.2108; 0.0759 0.8958 0.1999; 0.1863 0.5161 0.9975; 0.8908 0.0619 0.7361; 0.8576 0.6798 0.7433; 0.5692 0.2327 0.4996; 0.9262 0.2663 0.4955; 0.6077 0.4375 0.2600; 0.3091 0.9862 0.0046; 0.6831 0.0242 0.0063; 0.6470 0.8193 0.2512; 0.8129 0.4738 0.9878", "Li": "0.7520 0.7543 0.0126"}}, "notes_on_the_results": {"doubts": ["In r²SCAN+rVV10, PBEsol and the LDA the cell is polar, so its permittivity may be a frozen ferroelectric's, and far from that at room temperature."]}, "run_times": ["a search with the learned potential PET-MAD, 2 runs (25 atoms): 94 to 112 s each on 16 vCPUs (Intel Xeon).", "PBEsol relaxation in VASP, 6 runs (25 atoms): 160 to 336 s each on 16 vCPUs (AMD EPYC, Intel Xeon).", "PBEsol forces on displaced atoms in VASP, 18 runs (25 atoms): 793 to 2,456 s each on 16 vCPUs (AMD EPYC, Intel Xeon).", "r²SCAN+rVV10 relaxation in VASP, 3 runs (25 atoms): 836 to 1,429 s each on 16 vCPUs (AMD EPYC).", "PBEsol permittivity and Born charges by perturbation theory in VASP, 3 runs (25 atoms): 565 to 1,285 s each on 16 vCPUs (AMD EPYC).", "r²SCAN+rVV10 forces on displaced atoms in VASP, 14 runs (25 atoms): 522 to 2,717 s each on 16 vCPUs (AMD EPYC, Intel Xeon).", "r²SCAN+rVV10 relaxation under constant forces in VASP, 2 runs (25 atoms): 1,340 to 1,848 s each on 16 vCPUs (AMD EPYC, Intel Xeon).", "r²SCAN+rVV10 levels on a fine mesh in VASP (25 atoms): 731 s on 16 vCPUs (Intel Xeon).", "PBEsol relaxation under constant forces in VASP, 2 runs (25 atoms): 288 to 407 s each on 16 vCPUs (AMD EPYC).", "PBEsol levels on a fine mesh in VASP, 3 runs (25 atoms): 213 to 382 s each on 16 vCPUs (AMD EPYC).", "LDA relaxation in VASP, 2 runs (25 atoms): 317 to 798 s each on 16 vCPUs (AMD EPYC).", "LDA forces on displaced atoms in VASP, 5 runs (25 atoms): 385 to 1,044 s each on 16 vCPUs (AMD EPYC).", "LDA permittivity and Born charges by perturbation theory in VASP (25 atoms): 1,084 s on 16 vCPUs (AMD EPYC).", "LDA relaxation under constant forces in VASP, 2 runs (25 atoms): 252 to 372 s each on 16 vCPUs (AMD EPYC, Intel Xeon).", "LDA levels on a fine mesh in VASP (25 atoms): 363 s on 16 vCPUs (AMD EPYC).", "HSE06 single point in VASP, 2 runs (25 atoms): 640 to 756 s each on 32 vCPUs (AMD EPYC, Intel Xeon).", "dielectric-dependent hybrid single point in VASP (25 atoms): 608 s on 32 vCPUs (AMD EPYC)."]}